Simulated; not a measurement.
{"formula": "Na2Cu2B12O21", "space_group": "C2/c", "property": "orbital make-up of the electronic states", "method": {"name": "r²SCAN+U (U = 3 eV on Cu), with Löwdin's projections of the states", "program": "our DFT code", "known_error": "In our tests on eleven compounds of Cr to Ni, VASP's U, which acts on other orbitals than our DFT code's, gave the d states 1 to 9 points more of the valence edge, in one made the lowest empty state another band's, and moved the d states' centre up by up to 0.4 eV and the anion's p down by up to 0.6 in the five where those were compared, while another choice of orbitals often changes a share by 10 to 60% of itself."}, "notes": ["Our DFT code projects the states on free atoms' orbitals, made orthogonal by Löwdin's method, and our own script averages over energy, so counts and shares are approximate.", "A shell's centre is the mean energy of the middle 80% of its filled states, over all its element's atoms, and its marks are the means around their 10% and 90% points. Its count includes its share of the bonds, so a formally empty shell has one too.", "What a shell has below the lowest energy that is counted, as in the 2s bands of N, O and F, is left out, so its count can be short.", "Energies are from the valence-band top, and states are counted down to −12 eV. A shell may have gaps between its marks, so its centre is a mean and needn't be a level. Weight in a distant band can pull a mark far out, and the centre too.", "The U lowers the filled states of the shell that it acts on and raises the empty ones, so these figures depend on its size.", "The shares of the highest filled and the lowest empty state are means over any states that are degenerate with them. Those within 0.3 eV can differ, since a flatter band nearby can outweigh that state.", "The rest of the states lies in shells that aren't named, such as most elements' outer s, or in no orbital, as between the atoms. Most metals' empty p shells aren't projected on, so their neighbours' counts and shares take in part of that weight.", "The remaining notes are on the crystal's structure and ground state.", "In our tests on ten oxides and oxychlorides of divalent Cu, the gap in r²SCAN with a U missed measured ones by 0.4 eV on average, and was from 1.0 too narrow to 0.4 too wide.", "r²SCAN+U can choose the wrong magnetic order, or give one to a crystal that really has none."], "caution": "The crystal's structure or ground state is in some doubt; see the notes after the results.", "values": {"filled_shells": {"Cu 3d": {"electrons_per_atom": 9.2, "centre_eV": -2.88, "lower_mark_eV": -5.2, "upper_mark_eV": -1.0}, "B 2p": {"electrons_per_atom": 1.1, "centre_eV": -5.23, "lower_mark_eV": -7.7, "upper_mark_eV": -2.5}, "O 2p": {"electrons_per_atom": 4.9, "centre_eV": -3.37, "lower_mark_eV": -7.5, "upper_mark_eV": -0.7}}, "shares_within_0.3_eV_of_the_valence_band_top_percent": {"O 2p": 85, "Cu 3d": 11, "B 2p": 1, "the rest": 3}, "shares_within_0.3_eV_of_the_conduction_band_bottom_percent": {"Cu 3d": 70, "O 2p": 25, "B 2p": 1, "the rest": 5}, "shares_of_the_highest_filled_state_percent": {"O 2p": 88, "Cu 3d": 9, "B 2p": 1, "the rest": 2}, "shares_of_the_lowest_empty_state_percent": {"Cu 3d": 70, "O 2p": 24, "B 2p": 1, "the rest": 5}}, "structure": {"cell": {"a": 23.452, "b": 4.672, "c": 17.292, "beta": 125.09}, "sites": [["Na", "8f", 0.1361, 0.0878, 0.4902], ["Cu", "8f", 0.0482, 0.0097, 0.1069], ["B", "8f", 0.0151, 0.4115, 0.8275], ["B", "8f", 0.0572, 0.4463, 0.9915], ["B", "8f", 0.087, 0.1171, 0.7973], ["B", "8f", 0.1615, 0.4311, 0.1535], ["B", "8f", 0.165, 0.2399, 0.2933], ["B", "8f", 0.2472, 0.4095, 0.8162], ["O", "4e", 0, 0.4206, 0.25], ["O", "8f", 0.0303, 0.4174, 0.4068], ["O", "8f", 0.0372, 0.1774, 0.9957], ["O", "8f", 0.0489, 0.2072, 0.7046], ["O", "8f", 0.0741, 0.2148, 0.8594], ["O", "8f", 0.1066, 0.4108, 0.5721], ["O", "8f", 0.1317, 0.2478, 0.1969], ["O", "8f", 0.1425, 0.0683, 0.3345], ["O", "8f", 0.1929, 0.2339, 0.1216], ["O", "8f", 0.21, 0.3657, 0.7219], ["O", "8f", 0.222, 0.4068, 0.3535]], "relaxed_in": "r²SCAN+U (U = 3 eV on Cu)", "starting_structure": "a calculated one from the Materials Project"}, "ground_state": {"method": "r²SCAN+U", "program": "our DFT code", "energy_above_hull_meV_per_atom": 3, "magnetic_order": "antiferromagnetic"}, "notes_on_the_results": {"notes": ["The remaining notes are on the crystal's structure and ground state.", "The electrons with a U may settle in several states, and this is the lowest that a search found in this cell."]}, "run_times": {"this_property": ["Our DFT code, r²SCAN+U single point with density of states (74 atoms, 6×6×6 k-mesh, 12×12×12 k-mesh for the density of states, spin-polarised): 52 min on 32 vCPUs (AMD EPYC)."]}}